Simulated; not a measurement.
{"formula": "MgCrON", "space_group": "P4/mmm", "property": "magnetocrystalline anisotropy and orbital moments", "method": {"name": "r²SCAN with spin–orbit coupling, in the projected form, by second variation, summed by tetrahedra", "program": "dft", "known_error": "On 20 ferromagnetic metals in our tests, given their measured structures and orders, it had the measured easy direction for 16 and the anisotropy constant within a factor of two for 10, but another order can reverse its sign. r²SCAN has no unique form for spins that can tilt. On 60 random magnets with small cells, in the DFT code but with smearing, older PAW data and coarser k-meshes, the spin–orbit part in its multicollinear form, which we trust less, differed from the projected form's by a median of 21%, and had the other sign for 6. In the projected form, second variation came within 10% of self-consistent runs for 56 of the 58 of those that had both."}, "notes": ["The anisotropy is for 0 K, and includes the dipolar energy. We haven't tested the orbital moments against measurements.", "The remaining notes are on the crystal's structure and ground state.", "r²SCAN can give a metal moments that are too large, or that the real one lacks, and can choose the wrong order."], "caution": "The crystal's structure or ground state is in some doubt; see the notes after the results.", "structure": {"cell": {"a": 3.017, "c": 4.058}, "sites": [["Mg", "1a", 0, 0, 0], ["Cr", "1d", 0.5, 0.5, 0.5], ["O", "1b", 0, 0, 0.5], ["N", "1c", 0.5, 0.5, 0]], "relaxed_in": "r²SCAN", "starting_structure": "a calculated one from the Open Quantum Materials Database"}, "values": {"anisotropy_constant_MJ_per_m3": 0.11, "anisotropy_energy_meV_per_magnetic_atom": 0.025, "easy_axis": "c", "direction_is_clear_of_the_k_point_error": true, "orbital_moments_μB": {"spins along c": {"Cr": -0.03}, "spins along a": {"Cr": -0.023}}}, "ground_state": {"method": "r²SCAN", "program": "dft", "energy_above_hull_meV_per_atom": 419, "magnetic_order": "antiferromagnetic"}, "notes_on_the_results": {"notes": ["In the calculated order, spins are opposed in all of the Cr–Cr pairs at 3.02 Å and in all at 4.06 Å. The real crystal's pattern can be another.", "Spin–orbit coupling is added to the collinear state by second variation. In r²SCAN the spin moments within atomic spheres are Cr ±2.28 μB.", "The easy axis is c. Spins at right angles to it, along a, cost 0.0248 meV per magnetic atom more, so K = 0.108 MJ/m³, to within about 0.004 from the k-points and how they are summed.", "In meV per magnetic atom, the energy along a less that along c is made of +0.0036 from spin–orbit coupling in second variation with smearing, +0.0020 from removing the smearing and +0.0193 from the dipolar fields between the atoms (without a sample's shape). Half the change in each element's spin–orbit energy is Mg +0.0002, Cr +0.0047, O −0.0001, N −0.0005. That splits what two elements cause together equally between them, and would add up to the first part if second order were exact. The shares leave out what removing the smearing adds, so they are at best a rough guide to which element causes the anisotropy.", "Orbital moments are means over a site's atoms, projected on orthogonalised (Löwdin) atomic orbitals, in second variation, and positive where parallel to the atom's spin.", "The dipolar part is summed over the spin density of the run without spin–orbit coupling. It leaves out each atom's field on itself, taking an atom to be all the points that lie nearest to it. With touching spheres as the atoms, it would be +0.0157 meV per magnetic atom, in place of +0.0193.", "In its projected form, r²SCAN sees the spin density only along the direction that is being tested, so a tilt of the spins away from that direction has no exchange field.", "The finest k-mesh has 4,800 points. The directions' energies are summed on it by tetrahedra, which have no smearing but converge more slowly with the k-mesh. The density, the spin and orbital moments and the elements' shares have a Gaussian smearing of 0.1 eV. The PAW data and the cutoff, of 594 eV, are the defaults of the DFT code.", "The remaining notes are on the crystal's structure and ground state.", "Without a U, r²SCAN may turn an insulating nitride with moments into a metal: in our tests HSE06 opened a gap of over 0.3 eV in 12 of 40 such metals."]}, "run_times": {"this_property": ["r²SCAN single point (8 atoms, 600 k-points, spin-polarised): 14 s on 4 vCPUs (Intel Xeon).", "NumPy and SciPy, dipolar sum over the spin density: 3 s on 4 vCPUs (Intel Xeon).", "r²SCAN single point with force-theorem magnetic anisotropy, continued from the converged state (8 atoms, 600 k-points, 4,800-point k-mesh for the non-self-consistent bands, spin-polarised): 1.8 min on 4 vCPUs (Intel Xeon).", "Together these used 8.4 vCPU-minutes."]}}